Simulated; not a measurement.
{"material": "amorphous Y₀.₇Hf₀.₃O₁.₆₅ on GaN", "family": "amorphous insulators on GaN and silicon carbide", "design": {"channel": "GaN", "host": "Y", "guest": "Hf", "share": 0.3, "nitrogen": 0}, "what": "one periodic stack of amorphous Y₀.₇Hf₀.₃O₁.₆₅ and GaN(0001), with two interfaces", "formula": "Ga120Hf12Y28H18N120O75", "method": "Quenched from the melt with the learned potential PET-MAD, and partly relaxed in r²SCAN with the channel's inner planes held. The barriers use this stack's line-up, HSE06 edges for the channel, and dielectric-dependent PBE0 edges for the vibrating glass. The channel is two mirrored halves, whose backs are capped with hydrogen and face each other across a gap.", "check_against_measurements": {"summary": "Barriers for holes were compared with 18 photoemission values from three groups, mostly of simple oxides on GaN. A change of insulator within one group's values was 0.63 eV off, against 1.03 eV for predicting no change, but among the metal oxides alone it was hardly better than predicting no change. Barriers for electrons failed the same check (1.6 eV off, no better than no change), and oxynitrides, the interface's own dipole and the other properties are unchecked.", "properties": {"barrier for holes": {"bar": "missed, with an error in a change of 0.63 eV, where 0.5 was allowed and predicting no change gives 1.03", "least_change_taken_as_resolved": "0.65 eV"}}, "failed": {"barrier for electrons": "an error in a change of 1.63 eV, against a bar of 0.50 and 1.60 for predicting no change"}}, "known_limit": "Against 12 measured cases on GaN and SiC, ten of this method's conduction edges were within about 0.8 eV, as often high as low. MgO's was about 3 eV too low, and that of an oxide of Al and Ti 1.5 eV too high. So a change in the barrier for electrons between insulators was no better than predicting none.", "caveats": ["By our own rule, a cell is partly crystallised if its cations' strongest Bragg peak is over half a perfect crystal's. Glassy ones have 0.15 to 0.4 of it, and some lie between.", "The hybrid's gaps of these glasses can miss those of real films by about 2 eV either way. Silica's is 9.9 eV against a measured 8.9 (Afanas'ev and Stesmans, 2000), and MgO's barriers on GaN are 2.3 eV for holes and 0.1 for electrons, against a measured 1.2 and 2.8 (Supardan and colleagues, 2019)."], "quench_ps": 13.8, "partly_crystallised": false, "strongest_bragg_peak_of_the_cations": 0.398, "barriers_ev": {"electrons": 2.139, "holes": 0.599}, "r2scan_gap_at_one_k_point_ev": 2.268, "largest_force_left_ev_angstrom": 0.029, "structure_from_learned_potential": {"lattice_angstrom": [[9.567, 5.524, 0.0], [-9.567, 5.524, 0.0], [0.0, 0.0, 45.822]], "sites_fractional": [["Ga", 0.0018, 0.5013, 0.6139], ["Ga", 0.1748, 0.8346, 0.6126], ["Ga", 0.0014, 0.9993, 0.6143], ["Ga", 0.165, 0.3275, 0.6149], ["Ga", 0.3374, 0.6643, 0.6144], ["Ga", 0.3382, 0.1644, 0.6139], ["Ga", 0.495, 0.4945, 0.6123], ["Ga", 0.6696, 0.833, 0.6026], ["Ga", 0.5097, 0.9962, 0.611], ["Ga", 0.6684, 0.338, 0.611], ["Ga", 0.8416, 0.6696, 0.6123], ["Ga", 0.8345, 0.1713, 0.6124], ["N", 0.171, 0.665, 0.5992], ["N", 0.3421, 0.0006, 0.5985], ["N", 0.1694, 0.1641, 0.5998], ["N", 0.3301, 0.4949, 0.5991], ["N", 0.4994, 0.8262, 0.5963], ["N", 0.4996, 0.3321, 0.5979], ["N", 0.668, 0.6632, 0.5986], ["N", 0.8354, 0.0034, 0.598], ["N", 0.6691, 0.1698, 0.598], ["N", 0.8383, 0.5028, 0.5977], ["N", 0.0062, 0.8369, 0.5988], ["N", 0.0036, 0.3347, 0.599], ["Ga", 0.167, 0.666, 0.5564], ["Ga", 0.334, 0.0005, 0.556], ["Ga", 0.1677, 0.167, 0.5567], ["Ga", 0.3321, 0.499, 0.5564], ["Ga", 0.4971, 0.832, 0.554], ["Ga", 0.4994, 0.3323, 0.5556], ["Ga", 0.6666, 0.6633, 0.5548], ["Ga", 0.8365, 0.0033, 0.5547], ["Ga", 0.6671, 0.1674, 0.5555], ["Ga", 0.8348, 0.5003, 0.5555], ["Ga", 0.0014, 0.8344, 0.5561], ["Ga", 0.0016, 0.3346, 0.5563], ["N", 0.0, 0.5, 0.5417], ["N", 0.1667, 0.8333, 0.5417], ["N", 0.0, 0.0, 0.5417], ["N", 0.1667, 0.3333, 0.5417], ["N", 0.3333, 0.6667, 0.5417], ["N", 0.3333, 0.1667, 0.5417], ["N", 0.5, 0.5, 0.5417], ["N", 0.6667, 0.8333, 0.5417], ["N", 0.5, 0.0, 0.5417], ["N", 0.6667, 0.3333, 0.5417], ["N", 0.8333, 0.6667, 0.5417], ["N", 0.8333, 0.1667, 0.5417], ["Ga", 0.0, 0.5, 0.499], ["Ga", 0.1667, 0.8333, 0.499], ["Ga", 0.0, 0.0, 0.499], ["Ga", 0.1667, 0.3333, 0.499], ["Ga", 0.3333, 0.6667, 0.499], ["Ga", 0.3333, 0.1667, 0.499], ["Ga", 0.5, 0.5, 0.499], ["Ga", 0.6667, 0.8333, 0.499], ["Ga", 0.5, 0.0, 0.499], ["Ga", 0.6667, 0.3333, 0.499], ["Ga", 0.8333, 0.6667, 0.499], ["Ga", 0.8333, 0.1667, 0.499], ["N", 0.1667, 0.6667, 0.485], ["N", 0.3333, 1.0, 0.485], ["N", 0.1667, 0.1667, 0.485], ["N", 0.3333, 0.5, 0.485], ["N", 0.5, 0.8333, 0.485], ["N", 0.5, 0.3333, 0.485], ["N", 0.6667, 0.6667, 0.485], ["N", 0.8333, 1.0, 0.485], ["N", 0.6667, 0.1667, 0.485], ["N", 0.8333, 0.5, 0.485], ["N", 0.0, 0.8333, 0.485], ["N", 1.0, 0.3333, 0.485], ["Ga", 0.1667, 0.6667, 0.4423], ["Ga", 0.3333, 1.0, 0.4423], ["Ga", 0.1667, 0.1667, 0.4423], ["Ga", 0.3333, 0.5, 0.4423], ["Ga", 0.5, 0.8333, 0.4423], ["Ga", 0.5, 0.3333, 0.4423], ["Ga", 0.6667, 0.6667, 0.4423], ["Ga", 0.8333, 1.0, 0.4423], ["Ga", 0.6667, 0.1667, 0.4423], ["Ga", 0.8333, 0.5, 0.4423], ["Ga", 0.0, 0.8333, 0.4423], ["Ga", 1.0, 0.3333, 0.4423], ["N", 0.0, 0.5, 0.4283], ["N", 0.1667, 0.8333, 0.4283], ["N", 0.0, 0.0, 0.4283], ["N", 0.1667, 0.3333, 0.4283], ["N", 0.3333, 0.6667, 0.4283], ["N", 0.3333, 0.1667, 0.4283], ["N", 0.5, 0.5, 0.4283], ["N", 0.6667, 0.8333, 0.4283], ["N", 0.5, 0.0, 0.4283], ["N", 0.6667, 0.3333, 0.4283], ["N", 0.8333, 0.6667, 0.4283], ["N", 0.8333, 0.1667, 0.4283], ["Ga", 0.0, 0.5, 0.3856], ["Ga", 0.1667, 0.8333, 0.3856], ["Ga", 0.0, 0.0, 0.3856], ["Ga", 0.1667, 0.3333, 0.3856], ["Ga", 0.3333, 0.6667, 0.3856], ["Ga", 0.3333, 0.1667, 0.3856], ["Ga", 0.5, 0.5, 0.3856], ["Ga", 0.6667, 0.8333, 0.3856], ["Ga", 0.5, 0.0, 0.3856], ["Ga", 0.6667, 0.3333, 0.3856], ["Ga", 0.8333, 0.6667, 0.3856], ["Ga", 0.8333, 0.1667, 0.3856], ["N", 0.1667, 0.6667, 0.3716], ["N", 0.3333, 1.0, 0.3716], ["N", 0.1667, 0.1667, 0.3716], ["N", 0.3333, 0.5, 0.3716], ["N", 0.5, 0.8333, 0.3716], ["N", 0.5, 0.3333, 0.3716], ["N", 0.6667, 0.6667, 0.3716], ["N", 0.8333, 1.0, 0.3716], ["N", 0.6667, 0.1667, 0.3716], ["N", 0.8333, 0.5, 0.3716], ["N", 0.0, 0.8333, 0.3716], ["N", 1.0, 0.3333, 0.3716], ["H", 0.3333, 1.0, 0.3494], ["H", 0.1667, 0.1667, 0.3494], ["H", 0.3333, 0.5, 0.3494], ["H", 0.5, 0.8333, 0.3494], ["H", 0.6667, 0.6667, 0.3494], ["H", 0.6667, 0.1667, 0.3494], ["H", 0.8333, 0.5, 0.3494], ["H", 0.0, 0.8333, 0.3494], ["H", 1.0, 0.3333, 0.3494], ["Ga", 0.9936, 0.5111, 0.9976], ["Ga", 0.1716, 0.8393, 0.9988], ["Ga", 0.9935, 0.9967, 0.001], ["Ga", 0.1653, 0.3357, 0.0057], ["Ga", 0.3324, 0.6736, 0.9965], ["Ga", 0.3261, 0.166, 0.9993], ["Ga", 0.5063, 0.5033, 0.0003], ["Ga", 0.6602, 0.8423, 0.0006], ["Ga", 0.496, 0.012, 0.0], ["Ga", 0.6643, 0.3322, 0.9964], ["Ga", 0.8322, 0.6703, 0.0094], ["Ga", 0.8292, 0.1693, 0.9976], ["N", 0.165, 0.6674, 0.0126], ["N", 0.3274, 0.0045, 0.0155], ["N", 0.1578, 0.1659, 0.0152], ["N", 0.3357, 0.5047, 0.0121], ["N", 0.4921, 0.8388, 0.0137], ["N", 0.4991, 0.3328, 0.0129], ["N", 0.6661, 0.6762, 0.015], ["N", 0.8305, 0.0056, 0.014], ["N", 0.6711, 0.1745, 0.0139], ["N", 0.8259, 0.4989, 0.0148], ["N", 0.0027, 0.8348, 0.0151], ["N", 0.9976, 0.3407, 0.0112], ["Ga", 0.1669, 0.667, 0.0556], ["Ga", 0.3329, 0.0005, 0.057], ["Ga", 0.1664, 0.1656, 0.0576], ["Ga", 0.3349, 0.5025, 0.0566], ["Ga", 0.4981, 0.8343, 0.0562], ["Ga", 0.5006, 0.3322, 0.0558], ["Ga", 0.6649, 0.6681, 0.058], ["Ga", 0.8329, 0.0013, 0.0565], ["Ga", 0.6673, 0.1678, 0.0561], ["Ga", 0.8319, 0.4969, 0.0575], ["Ga", 0.0033, 0.8355, 0.0579], ["Ga", 0.9975, 0.3338, 0.0562], ["N", 0.0, 0.5, 0.0706], ["N", 0.1667, 0.8333, 0.0706], ["N", 0.0, 0.0, 0.0706], ["N", 0.1667, 0.3333, 0.0706], ["N", 0.3333, 0.6667, 0.0706], ["N", 0.3333, 0.1667, 0.0706], ["N", 0.5, 0.5, 0.0706], ["N", 0.6667, 0.8333, 0.0706], ["N", 0.5, 0.0, 0.0706], ["N", 0.6667, 0.3333, 0.0706], ["N", 0.8333, 0.6667, 0.0706], ["N", 0.8333, 0.1667, 0.0706], ["Ga", 0.0, 0.5, 0.1134], ["Ga", 0.1667, 0.8333, 0.1134], ["Ga", 0.0, 0.0, 0.1134], ["Ga", 0.1667, 0.3333, 0.1134], ["Ga", 0.3333, 0.6667, 0.1134], ["Ga", 0.3333, 0.1667, 0.1134], ["Ga", 0.5, 0.5, 0.1134], ["Ga", 0.6667, 0.8333, 0.1134], ["Ga", 0.5, 0.0, 0.1134], ["Ga", 0.6667, 0.3333, 0.1134], ["Ga", 0.8333, 0.6667, 0.1134], ["Ga", 0.8333, 0.1667, 0.1134], ["N", 0.1667, 0.6667, 0.1273], ["N", 0.3333, 1.0, 0.1273], ["N", 0.1667, 0.1667, 0.1273], ["N", 0.3333, 0.5, 0.1273], ["N", 0.5, 0.8333, 0.1273], ["N", 0.5, 0.3333, 0.1273], ["N", 0.6667, 0.6667, 0.1273], ["N", 0.8333, 1.0, 0.1273], ["N", 0.6667, 0.1667, 0.1273], ["N", 0.8333, 0.5, 0.1273], ["N", 0.0, 0.8333, 0.1273], ["N", 1.0, 0.3333, 0.1273], ["Ga", 0.1667, 0.6667, 0.17], ["Ga", 0.3333, 1.0, 0.17], ["Ga", 0.1667, 0.1667, 0.17], ["Ga", 0.3333, 0.5, 0.17], ["Ga", 0.5, 0.8333, 0.17], ["Ga", 0.5, 0.3333, 0.17], ["Ga", 0.6667, 0.6667, 0.17], ["Ga", 0.8333, 1.0, 0.17], ["Ga", 0.6667, 0.1667, 0.17], ["Ga", 0.8333, 0.5, 0.17], ["Ga", 0.0, 0.8333, 0.17], ["Ga", 1.0, 0.3333, 0.17], ["N", 0.0, 0.5, 0.184], ["N", 0.1667, 0.8333, 0.184], ["N", 0.0, 0.0, 0.184], ["N", 0.1667, 0.3333, 0.184], ["N", 0.3333, 0.6667, 0.184], ["N", 0.3333, 0.1667, 0.184], ["N", 0.5, 0.5, 0.184], ["N", 0.6667, 0.8333, 0.184], ["N", 0.5, 0.0, 0.184], ["N", 0.6667, 0.3333, 0.184], ["N", 0.8333, 0.6667, 0.184], ["N", 0.8333, 0.1667, 0.184], ["Ga", 0.0, 0.5, 0.2267], ["Ga", 0.1667, 0.8333, 0.2267], ["Ga", 0.0, 0.0, 0.2267], ["Ga", 0.1667, 0.3333, 0.2267], ["Ga", 0.3333, 0.6667, 0.2267], ["Ga", 0.3333, 0.1667, 0.2267], ["Ga", 0.5, 0.5, 0.2267], ["Ga", 0.6667, 0.8333, 0.2267], ["Ga", 0.5, 0.0, 0.2267], ["Ga", 0.6667, 0.3333, 0.2267], ["Ga", 0.8333, 0.6667, 0.2267], ["Ga", 0.8333, 0.1667, 0.2267], ["N", 0.1667, 0.6667, 0.2407], ["N", 0.3333, 1.0, 0.2407], ["N", 0.1667, 0.1667, 0.2407], ["N", 0.3333, 0.5, 0.2407], ["N", 0.5, 0.8333, 0.2407], ["N", 0.5, 0.3333, 0.2407], ["N", 0.6667, 0.6667, 0.2407], ["N", 0.8333, 1.0, 0.2407], ["N", 0.6667, 0.1667, 0.2407], ["N", 0.8333, 0.5, 0.2407], ["N", 0.0, 0.8333, 0.2407], ["N", 1.0, 0.3333, 0.2407], ["H", 0.3333, 1.0, 0.2629], ["H", 0.1667, 0.1667, 0.2629], ["H", 0.3333, 0.5, 0.2629], ["H", 0.5, 0.8333, 0.2629], ["H", 0.6667, 0.6667, 0.2629], ["H", 0.6667, 0.1667, 0.2629], ["H", 0.8333, 0.5, 0.2629], ["H", 0.0, 0.8333, 0.2629], ["H", 1.0, 0.3333, 0.2629], ["O", 0.2851, 0.189, 0.962], ["O", 0.3382, 0.6759, 0.9558], ["O", 0.5469, 0.4136, 0.708], ["Y", 0.5396, 0.2519, 0.7357], ["Hf", 0.0427, 0.4539, 0.8543], ["Y", 0.5081, 0.654, 0.9337], ["O", 0.4538, 0.8447, 0.7082], ["O", 0.3157, 0.1814, 0.7282], ["Y", 0.7672, 0.6642, 0.7382], ["O", 0.1372, 0.6428, 0.7097], ["O", 0.3681, 0.1132, 0.9118], ["O", 0.937, 0.303, 0.8904], ["Hf", 0.298, 0.8173, 0.7354], ["Hf", 0.6635, 0.8773, 0.8021], ["O", 0.4895, 0.6711, 0.8851], ["O", 0.8837, 0.2869, 0.8326], ["O", 0.6856, 0.3725, 0.6508], ["Y", 0.1138, 0.7046, 0.8005], ["O", 0.1283, 0.9856, 0.8682], ["O", 0.5576, 0.5276, 0.9618], ["O", 0.6729, 0.4518, 0.8216], ["O", 0.1892, 0.3791, 0.8682], ["O", 0.1929, 0.5705, 0.825], ["O", 0.9583, 0.3229, 0.7031], ["Y", 0.3771, 0.7596, 0.8533], ["O", 0.8418, 0.1982, 0.6524], ["O", 0.8651, 0.5028, 0.9035], ["Hf", 0.8247, 0.9848, 0.9371], ["Hf", 0.8083, 0.3332, 0.6779], ["Hf", 0.1843, 0.2874, 0.7477], ["O", 0.4939, 0.4807, 0.6526], ["O", 0.1985, 0.842, 0.652], ["O", 0.0973, 0.0933, 0.7716], ["Y", 0.6935, 0.433, 0.8695], ["O", 0.959, 0.9478, 0.9627], ["O", 0.6684, 0.2301, 0.9014], ["Y", 0.0345, 0.7538, 0.8682], ["Y", 0.028, 0.7312, 0.6833], ["Hf", 0.9523, 0.1306, 0.6806], ["O", 0.5381, 0.2489, 0.7823], ["O", 0.9549, 0.5482, 0.9599], ["O", 0.6437, 0.8602, 0.961], ["Y", 0.5247, 0.0263, 0.923], ["Y", 0.7536, 0.3246, 0.7996], ["Hf", 0.1149, 0.3131, 0.91], ["O", 0.5976, 0.4959, 0.9044], ["O", 0.4502, 0.3182, 0.8619], ["O", 0.9643, 0.8194, 0.724], ["O", 0.1943, 0.8537, 0.9597], ["O", 0.6724, 0.6922, 0.6981], ["O", 0.3545, 0.1597, 0.6541], ["O", 0.6919, 0.3657, 0.9558], ["Y", 0.357, 0.072, 0.8637], ["Y", 0.3312, 0.304, 0.6851], ["O", 0.8293, 0.8969, 0.8279], ["O", 0.8918, 0.5782, 0.7746], ["Y", 0.6893, 0.0759, 0.7352], ["O", 0.4711, 0.0142, 0.7491], ["O", 0.968, 0.0047, 0.6529], ["O", 0.2105, 0.8979, 0.7672], ["O", 0.5785, 0.1579, 0.8363], ["Y", 0.1473, 0.6648, 0.9316], ["Y", 0.7289, 0.1316, 0.8628], ["O", 0.7985, 0.6722, 0.8629], ["Y", 0.3982, 0.005, 0.6744], ["Y", 0.4479, 0.342, 0.8109], ["Y", 0.1822, 0.5104, 0.6798], ["Hf", 0.8501, 0.3499, 0.9295], ["O", 0.3013, 0.1214, 0.818], ["O", 0.1526, 0.6287, 0.8825], ["O", 0.0656, 0.4202, 0.9374], ["O", 0.2297, 0.9169, 0.7084], ["Y", 0.8075, 0.6235, 0.9318], ["Y", 0.5771, 0.8144, 0.6781], ["O", 0.755, 0.7864, 0.9197], ["O", 0.2829, 0.8667, 0.8312], ["O", 0.0903, 0.3764, 0.7665], ["O", 0.0242, 0.1112, 0.9175], ["Y", 0.4244, 0.0241, 0.7968], ["O", 0.7687, 0.9999, 0.6995], ["O", 0.7096, 0.0486, 0.7826], ["O", 0.9966, 0.5029, 0.6547], ["O", 0.0788, 0.1332, 0.7128], ["O", 0.9507, 0.5599, 0.8383], ["O", 0.5378, 0.9637, 0.6492], ["O", 0.3519, 0.3922, 0.7736], ["O", 0.4323, 0.529, 0.831], ["Y", 0.0741, 0.0267, 0.8212], ["O", 0.2118, 0.6547, 0.7638], ["O", 0.0204, 0.819, 0.8178], ["O", 0.8222, 0.1636, 0.9561], ["O", 0.7702, 0.2955, 0.7515], ["O", 0.3657, 0.659, 0.6539], ["Hf", 0.4023, 0.4632, 0.8733], ["O", 0.8444, 0.6777, 0.6522], ["Y", 0.3159, 0.5582, 0.7901], ["Y", 0.1515, 0.9983, 0.931], ["Hf", 0.1363, 0.9937, 0.7386], ["O", 0.8297, 0.5168, 0.7021], ["O", 0.456, 0.7834, 0.7983], ["Y", 0.4754, 0.3112, 0.9355], ["O", 0.2641, 0.4238, 0.7131], ["O", 0.0228, 0.775, 0.9156], ["O", 0.6274, 0.1824, 0.6986], ["O", 0.4976, 0.0853, 0.9648], ["O", 0.1546, 0.3129, 0.6561], ["O", 0.327, 0.4106, 0.9173], ["O", 0.6139, 0.9071, 0.8449], ["Hf", 0.669, 0.5326, 0.6749], ["Y", 0.9867, 0.4735, 0.742], ["O", 0.399, 0.9082, 0.887], ["Y", 0.8047, 0.6725, 0.8129], ["Y", 0.717, 0.8153, 0.8729], ["O", 0.7008, 0.7356, 0.7776], ["O", 0.7173, 0.9944, 0.9017]]}, "structure_after_r2scan": {"lattice_angstrom": [[9.567, 5.524, 0.0], [-9.567, 5.524, 0.0], [0.0, 0.0, 45.822]], "sites_fractional": [["Ga", 0.0014, 0.4993, 0.6142], ["Ga", 0.1738, 0.8327, 0.6128], ["Ga", 0.0009, 0.9978, 0.614], ["Ga", 0.1649, 0.3254, 0.6149], ["Ga", 0.3365, 0.6621, 0.6146], ["Ga", 0.3378, 0.1623, 0.6138], ["Ga", 0.4949, 0.4926, 0.6125], ["Ga", 0.6697, 0.8322, 0.603], ["Ga", 0.5084, 0.9937, 0.6117], ["Ga", 0.6682, 0.3356, 0.6112], ["Ga", 0.841, 0.6674, 0.6126], ["Ga", 0.8343, 0.1694, 0.6125], ["N", 0.1705, 0.6634, 0.5993], ["N", 0.3415, 0.9986, 0.5985], ["N", 0.1694, 0.1626, 0.5996], ["N", 0.3302, 0.4933, 0.5991], ["N", 0.499, 0.8247, 0.5965], ["N", 0.4999, 0.3306, 0.5979], ["N", 0.6679, 0.6622, 0.5989], ["N", 0.8355, 0.0024, 0.5978], ["N", 0.6682, 0.1672, 0.5982], ["N", 0.8378, 0.5008, 0.5978], ["N", 0.0052, 0.8349, 0.5988], ["N", 0.0035, 0.3331, 0.599], ["Ga", 0.1669, 0.6658, 0.5567], ["Ga", 0.3341, 0.0003, 0.5562], ["Ga", 0.1677, 0.167, 0.5568], ["Ga", 0.3319, 0.4988, 0.5566], ["Ga", 0.497, 0.8319, 0.5544], ["Ga", 0.4994, 0.3321, 0.5558], ["Ga", 0.6667, 0.6632, 0.5551], ["Ga", 0.8364, 0.0033, 0.5549], ["Ga", 0.6669, 0.167, 0.5558], ["Ga", 0.8348, 0.5001, 0.5558], ["Ga", 0.0013, 0.8341, 0.5563], ["Ga", 0.0017, 0.3346, 0.5565], ["N", 0.0, 0.5, 0.5417], ["N", 0.1667, 0.8333, 0.5417], ["N", 0.0, 0.0, 0.5417], ["N", 0.1667, 0.3333, 0.5417], ["N", 0.3333, 0.6667, 0.5417], ["N", 0.3333, 0.1667, 0.5417], ["N", 0.5, 0.5, 0.5417], ["N", 0.6667, 0.8333, 0.5417], ["N", 0.5, 0.0, 0.5417], ["N", 0.6667, 0.3333, 0.5417], ["N", 0.8333, 0.6667, 0.5417], ["N", 0.8333, 0.1667, 0.5417], ["Ga", 0.0, 0.5, 0.499], ["Ga", 0.1667, 0.8333, 0.499], ["Ga", 0.0, 0.0, 0.499], ["Ga", 0.1667, 0.3333, 0.499], ["Ga", 0.3333, 0.6667, 0.499], ["Ga", 0.3333, 0.1667, 0.499], ["Ga", 0.5, 0.5, 0.499], ["Ga", 0.6667, 0.8333, 0.499], ["Ga", 0.5, 0.0, 0.499], ["Ga", 0.6667, 0.3333, 0.499], ["Ga", 0.8333, 0.6667, 0.499], ["Ga", 0.8333, 0.1667, 0.499], ["N", 0.1667, 0.6667, 0.485], ["N", 0.3333, 1.0, 0.485], ["N", 0.1667, 0.1667, 0.485], ["N", 0.3333, 0.5, 0.485], ["N", 0.5, 0.8333, 0.485], ["N", 0.5, 0.3333, 0.485], ["N", 0.6667, 0.6667, 0.485], ["N", 0.8333, 1.0, 0.485], ["N", 0.6667, 0.1667, 0.485], ["N", 0.8333, 0.5, 0.485], ["N", 0.0, 0.8333, 0.485], ["N", 1.0, 0.3333, 0.485], ["Ga", 0.1667, 0.6667, 0.4423], ["Ga", 0.3333, 1.0, 0.4423], ["Ga", 0.1667, 0.1667, 0.4423], ["Ga", 0.3333, 0.5, 0.4423], ["Ga", 0.5, 0.8333, 0.4423], ["Ga", 0.5, 0.3333, 0.4423], ["Ga", 0.6667, 0.6667, 0.4423], ["Ga", 0.8333, 1.0, 0.4423], ["Ga", 0.6667, 0.1667, 0.4423], ["Ga", 0.8333, 0.5, 0.4423], ["Ga", 0.0, 0.8333, 0.4423], ["Ga", 1.0, 0.3333, 0.4423], ["N", 0.0, 0.5, 0.4283], ["N", 0.1667, 0.8333, 0.4283], ["N", 0.0, 0.0, 0.4283], ["N", 0.1667, 0.3333, 0.4283], ["N", 0.3333, 0.6667, 0.4283], ["N", 0.3333, 0.1667, 0.4283], ["N", 0.5, 0.5, 0.4283], ["N", 0.6667, 0.8333, 0.4283], ["N", 0.5, 0.0, 0.4283], ["N", 0.6667, 0.3333, 0.4283], ["N", 0.8333, 0.6667, 0.4283], ["N", 0.8333, 0.1667, 0.4283], ["Ga", 0.0, 0.5, 0.3856], ["Ga", 0.1667, 0.8333, 0.3856], ["Ga", 0.0, 0.0, 0.3856], ["Ga", 0.1667, 0.3333, 0.3856], ["Ga", 0.3333, 0.6667, 0.3856], ["Ga", 0.3333, 0.1667, 0.3856], ["Ga", 0.5, 0.5, 0.3856], ["Ga", 0.6667, 0.8333, 0.3856], ["Ga", 0.5, 0.0, 0.3856], ["Ga", 0.6667, 0.3333, 0.3856], ["Ga", 0.8333, 0.6667, 0.3856], ["Ga", 0.8333, 0.1667, 0.3856], ["N", 0.1667, 0.6667, 0.3716], ["N", 0.3333, 1.0, 0.3716], ["N", 0.1667, 0.1667, 0.3716], ["N", 0.3333, 0.5, 0.3716], ["N", 0.5, 0.8333, 0.3716], ["N", 0.5, 0.3333, 0.3716], ["N", 0.6667, 0.6667, 0.3716], ["N", 0.8333, 1.0, 0.3716], ["N", 0.6667, 0.1667, 0.3716], ["N", 0.8333, 0.5, 0.3716], ["N", 0.0, 0.8333, 0.3716], ["N", 1.0, 0.3333, 0.3716], ["H", 0.3333, 1.0, 0.3494], ["H", 0.1667, 0.1667, 0.3494], ["H", 0.3333, 0.5, 0.3494], ["H", 0.5, 0.8333, 0.3494], ["H", 0.6667, 0.6667, 0.3494], ["H", 0.6667, 0.1667, 0.3494], ["H", 0.8333, 0.5, 0.3494], ["H", 0.0, 0.8333, 0.3494], ["H", 1.0, 0.3333, 0.3494], ["Ga", 0.9936, 0.509, 0.9977], ["Ga", 0.1722, 0.8373, 0.9985], ["Ga", 0.9935, 0.9943, 0.0006], ["Ga", 0.1654, 0.3345, 0.0047], ["Ga", 0.3325, 0.6719, 0.9966], ["Ga", 0.325, 0.1635, 0.999], ["Ga", 0.5063, 0.5012, 0.0002], ["Ga", 0.6596, 0.8406, 0.0004], ["Ga", 0.4961, 0.0117, 0.9998], ["Ga", 0.6645, 0.3305, 0.996], ["Ga", 0.8327, 0.6699, 0.0085], ["Ga", 0.8289, 0.1666, 0.9975], ["N", 0.1653, 0.6658, 0.0128], ["N", 0.3275, 0.0031, 0.0154], ["N", 0.1572, 0.1646, 0.0149], ["N", 0.3358, 0.5031, 0.0123], ["N", 0.4923, 0.8385, 0.0136], ["N", 0.4988, 0.3305, 0.0128], ["N", 0.6661, 0.6749, 0.0149], ["N", 0.8305, 0.0035, 0.0139], ["N", 0.6716, 0.1733, 0.014], ["N", 0.8258, 0.4983, 0.0147], ["N", 0.0037, 0.8335, 0.0151], ["N", 0.9974, 0.3388, 0.0113], ["Ga", 0.1669, 0.6669, 0.0555], ["Ga", 0.3328, 0.0003, 0.0568], ["Ga", 0.1661, 0.1655, 0.0572], ["Ga", 0.3347, 0.5022, 0.0563], ["Ga", 0.498, 0.8344, 0.056], ["Ga", 0.5005, 0.3317, 0.0556], ["Ga", 0.6651, 0.6682, 0.0577], ["Ga", 0.8329, 0.0011, 0.0563], ["Ga", 0.6673, 0.1677, 0.056], ["Ga", 0.8318, 0.4969, 0.0571], ["Ga", 0.0033, 0.8352, 0.0576], ["Ga", 0.9976, 0.3336, 0.0559], ["N", 0.0, 0.5, 0.0706], ["N", 0.1667, 0.8333, 0.0706], ["N", 0.0, 0.0, 0.0706], ["N", 0.1667, 0.3333, 0.0706], ["N", 0.3333, 0.6667, 0.0706], ["N", 0.3333, 0.1667, 0.0706], ["N", 0.5, 0.5, 0.0706], ["N", 0.6667, 0.8333, 0.0706], ["N", 0.5, 0.0, 0.0706], ["N", 0.6667, 0.3333, 0.0706], ["N", 0.8333, 0.6667, 0.0706], ["N", 0.8333, 0.1667, 0.0706], ["Ga", 0.0, 0.5, 0.1134], ["Ga", 0.1667, 0.8333, 0.1134], ["Ga", 0.0, 0.0, 0.1134], ["Ga", 0.1667, 0.3333, 0.1134], ["Ga", 0.3333, 0.6667, 0.1134], ["Ga", 0.3333, 0.1667, 0.1134], ["Ga", 0.5, 0.5, 0.1134], ["Ga", 0.6667, 0.8333, 0.1134], ["Ga", 0.5, 0.0, 0.1134], ["Ga", 0.6667, 0.3333, 0.1134], ["Ga", 0.8333, 0.6667, 0.1134], ["Ga", 0.8333, 0.1667, 0.1134], ["N", 0.1667, 0.6667, 0.1273], ["N", 0.3333, 1.0, 0.1273], ["N", 0.1667, 0.1667, 0.1273], ["N", 0.3333, 0.5, 0.1273], ["N", 0.5, 0.8333, 0.1273], ["N", 0.5, 0.3333, 0.1273], ["N", 0.6667, 0.6667, 0.1273], ["N", 0.8333, 1.0, 0.1273], ["N", 0.6667, 0.1667, 0.1273], ["N", 0.8333, 0.5, 0.1273], ["N", 0.0, 0.8333, 0.1273], ["N", 1.0, 0.3333, 0.1273], ["Ga", 0.1667, 0.6667, 0.17], ["Ga", 0.3333, 1.0, 0.17], ["Ga", 0.1667, 0.1667, 0.17], ["Ga", 0.3333, 0.5, 0.17], ["Ga", 0.5, 0.8333, 0.17], ["Ga", 0.5, 0.3333, 0.17], ["Ga", 0.6667, 0.6667, 0.17], ["Ga", 0.8333, 1.0, 0.17], ["Ga", 0.6667, 0.1667, 0.17], ["Ga", 0.8333, 0.5, 0.17], ["Ga", 0.0, 0.8333, 0.17], ["Ga", 1.0, 0.3333, 0.17], ["N", 0.0, 0.5, 0.184], ["N", 0.1667, 0.8333, 0.184], ["N", 0.0, 0.0, 0.184], ["N", 0.1667, 0.3333, 0.184], ["N", 0.3333, 0.6667, 0.184], ["N", 0.3333, 0.1667, 0.184], ["N", 0.5, 0.5, 0.184], ["N", 0.6667, 0.8333, 0.184], ["N", 0.5, 0.0, 0.184], ["N", 0.6667, 0.3333, 0.184], ["N", 0.8333, 0.6667, 0.184], ["N", 0.8333, 0.1667, 0.184], ["Ga", 0.0, 0.5, 0.2267], ["Ga", 0.1667, 0.8333, 0.2267], ["Ga", 0.0, 0.0, 0.2267], ["Ga", 0.1667, 0.3333, 0.2267], ["Ga", 0.3333, 0.6667, 0.2267], ["Ga", 0.3333, 0.1667, 0.2267], ["Ga", 0.5, 0.5, 0.2267], ["Ga", 0.6667, 0.8333, 0.2267], ["Ga", 0.5, 0.0, 0.2267], ["Ga", 0.6667, 0.3333, 0.2267], ["Ga", 0.8333, 0.6667, 0.2267], ["Ga", 0.8333, 0.1667, 0.2267], ["N", 0.1667, 0.6667, 0.2407], ["N", 0.3333, 1.0, 0.2407], ["N", 0.1667, 0.1667, 0.2407], ["N", 0.3333, 0.5, 0.2407], ["N", 0.5, 0.8333, 0.2407], ["N", 0.5, 0.3333, 0.2407], ["N", 0.6667, 0.6667, 0.2407], ["N", 0.8333, 1.0, 0.2407], ["N", 0.6667, 0.1667, 0.2407], ["N", 0.8333, 0.5, 0.2407], ["N", 0.0, 0.8333, 0.2407], ["N", 1.0, 0.3333, 0.2407], ["H", 0.3333, 1.0, 0.2629], ["H", 0.1667, 0.1667, 0.2629], ["H", 0.3333, 0.5, 0.2629], ["H", 0.5, 0.8333, 0.2629], ["H", 0.6667, 0.6667, 0.2629], ["H", 0.6667, 0.1667, 0.2629], ["H", 0.8333, 0.5, 0.2629], ["H", 0.0, 0.8333, 0.2629], ["H", 1.0, 0.3333, 0.2629], ["O", 0.2809, 0.1812, 0.9617], ["O", 0.3375, 0.6695, 0.9562], ["O", 0.5453, 0.4053, 0.7081], ["Y", 0.5367, 0.2424, 0.7361], ["Hf", 0.0397, 0.4433, 0.8546], ["Y", 0.5057, 0.6457, 0.9338], ["O", 0.457, 0.8317, 0.7107], ["O", 0.3136, 0.1669, 0.7262], ["Y", 0.7668, 0.6544, 0.7386], ["O", 0.1349, 0.6315, 0.7102], ["O", 0.3673, 0.103, 0.9121], ["O", 0.9353, 0.2919, 0.8907], ["Hf", 0.2946, 0.8041, 0.736], ["Hf", 0.6604, 0.8651, 0.8024], ["O", 0.4871, 0.6596, 0.8855], ["O", 0.8792, 0.2758, 0.8333], ["O", 0.6836, 0.3648, 0.6509], ["Y", 0.1102, 0.6921, 0.8007], ["O", 0.1258, 0.9744, 0.8688], ["O", 0.5575, 0.5216, 0.9618], ["O", 0.6705, 0.437, 0.8218], ["O", 0.1887, 0.3705, 0.8684], ["O", 0.1894, 0.5574, 0.8251], ["O", 0.958, 0.3161, 0.7025], ["Y", 0.3722, 0.7463, 0.854], ["O", 0.8391, 0.1931, 0.6523], ["O", 0.8644, 0.4929, 0.9031], ["Hf", 0.8228, 0.9762, 0.9369], ["Hf", 0.804, 0.3247, 0.6786], ["Hf", 0.1783, 0.2744, 0.7482], ["O", 0.4948, 0.4782, 0.6526], ["O", 0.1955, 0.8393, 0.652], ["O", 0.0965, 0.0805, 0.7714], ["Y", 0.69, 0.4183, 0.8695], ["O", 0.9554, 0.937, 0.9628], ["O", 0.6674, 0.2194, 0.9014], ["Y", 0.031, 0.7421, 0.8682], ["Y", 0.0269, 0.7196, 0.6833], ["Hf", 0.9497, 0.1248, 0.681], ["O", 0.5333, 0.2352, 0.7827], ["O", 0.9572, 0.5434, 0.9598], ["O", 0.6408, 0.8551, 0.9609], ["Y", 0.5223, 0.0179, 0.9235], ["Y", 0.7485, 0.3079, 0.7996], ["Hf", 0.114, 0.304, 0.9099], ["O", 0.5954, 0.485, 0.9043], ["O", 0.4466, 0.3047, 0.8622], ["O", 0.9627, 0.8091, 0.7234], ["O", 0.1973, 0.8496, 0.9594], ["O", 0.6714, 0.6846, 0.6984], ["O", 0.3536, 0.1557, 0.6537], ["O", 0.6941, 0.3632, 0.9555], ["Y", 0.3543, 0.0592, 0.8639], ["Y", 0.3309, 0.2984, 0.6854], ["O", 0.8272, 0.8864, 0.8282], ["O", 0.8895, 0.5679, 0.7744], ["Y", 0.6807, 0.0605, 0.7354], ["O", 0.466, 0.0051, 0.7492], ["O", 0.9656, 0.0024, 0.6524], ["O", 0.2061, 0.884, 0.7672], ["O", 0.5738, 0.1432, 0.8365], ["Y", 0.1477, 0.6586, 0.9314], ["Y", 0.7246, 0.1177, 0.8628], ["O", 0.7947, 0.6595, 0.8633], ["Y", 0.3938, 0.0023, 0.6751], ["Y", 0.4443, 0.3282, 0.8115], ["Y", 0.1799, 0.5013, 0.6803], ["Hf", 0.8505, 0.3415, 0.9291], ["O", 0.2977, 0.1075, 0.8183], ["O", 0.1505, 0.618, 0.8825], ["O", 0.0666, 0.4124, 0.9374], ["O", 0.2273, 0.9019, 0.7085], ["Y", 0.8045, 0.6131, 0.9312], ["Y", 0.5737, 0.8055, 0.6788], ["O", 0.7526, 0.7773, 0.92], ["O", 0.2786, 0.854, 0.832], ["O", 0.0843, 0.3622, 0.7667], ["O", 0.022, 0.1023, 0.9176], ["Y", 0.4195, 0.0105, 0.797], ["O", 0.765, 0.9934, 0.6988], ["O", 0.7059, 0.0362, 0.7829], ["O", 0.9966, 0.4996, 0.6548], ["O", 0.0738, 0.1225, 0.7131], ["O", 0.9485, 0.5488, 0.8385], ["O", 0.5311, 0.9577, 0.6499], ["O", 0.3459, 0.3767, 0.7741], ["O", 0.4319, 0.5183, 0.8314], ["Y", 0.071, 0.0135, 0.8214], ["O", 0.2075, 0.6404, 0.7641], ["O", 0.0166, 0.8061, 0.8183], ["O", 0.8212, 0.1568, 0.9562], ["O", 0.7656, 0.2822, 0.7513], ["O", 0.3624, 0.6539, 0.654], ["Hf", 0.4017, 0.452, 0.8736], ["O", 0.843, 0.6705, 0.6524], ["Y", 0.3146, 0.5473, 0.7903], ["Y", 0.1487, 0.9889, 0.9301], ["Hf", 0.1348, 0.982, 0.7381], ["O", 0.8275, 0.5077, 0.7022], ["O", 0.4531, 0.7732, 0.7979], ["Y", 0.473, 0.3011, 0.9356], ["O", 0.2597, 0.4125, 0.7136], ["O", 0.0212, 0.7649, 0.9157], ["O", 0.6232, 0.1732, 0.6987], ["O", 0.4989, 0.0876, 0.9649], ["O", 0.1548, 0.3085, 0.6559], ["O", 0.326, 0.4, 0.9175], ["O", 0.6084, 0.8923, 0.8449], ["Hf", 0.6677, 0.5262, 0.6753], ["Y", 0.9831, 0.4622, 0.7424], ["O", 0.397, 0.8958, 0.888], ["Y", 0.8008, 0.6582, 0.8133], ["Y", 0.7138, 0.8035, 0.873], ["O", 0.6984, 0.723, 0.778], ["O", 0.7155, 0.9842, 0.9018]]}, "definitions": "The barrier for holes is the channel's valence edge less the insulator's, and that for electrons is the insulator's conduction edge less the channel's. By our own rule, the glass's valence edge passes over one filled level for every 20 anions, which in oxides usually puts it 0.2 to 0.7 eV under the highest, and with nitrogen can put it further. Its conduction edge passes over up to as many empty levels that are spread over fewer than ten atoms.", "run_times": ["r²SCAN and HSE06 on the channel's crystal (4 atoms): 11 s on 16 vCPUs (Intel Xeon).", "melt, quench and vibrations of the glass with PET-MAD, 6 runs (98 atoms): 1,055 to 2,148 s each on 4 vCPUs (AMD EPYC, Intel Xeon).", "r²SCAN relaxation of the glass in the DFT code, 6 runs (98 atoms): 150 to 453 s each on 16 vCPUs (AMD EPYC, Intel Xeon).", "levels of the glass in the DFT code, once with HSE06 and twice with dielectric-dependent PBE0, 6 runs (98 atoms): 297 to 705 s each on 16 vCPUs (AMD EPYC, Intel Xeon).", "melt and quench of the insulator on the channel with PET-MAD, 10 runs (283 atoms): 652 to 1,603 s each on 16 vCPUs (AMD EPYC, Intel Xeon).", "r²SCAN relaxation of the stack in the DFT code, 10 runs (373 atoms): 377 to 908 s each on 16 vCPUs (AMD EPYC, Intel Xeon)."]}